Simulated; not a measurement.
{"material": "In(101) on HfC(110) (rock salt structure)", "family": "metal films on conducting carbides and nitrides", "design": {"metal": "In(101)", "substrate": "HfC(110)"}, "interface": "In(101) on HfC(110) (rock salt structure)", "metal_structure": "body-centred tetragonal", "model": "A clean film on a clean face, at 0 K. It is strained to a common cell with at least six of its atoms to a layer, and never to a smaller one or a multiple of that, even where the two lattices match, so it usually meets the face at many different sites. The work of adhesion is the work to part them, or twice the metal's surface energy if that is less. The contact angle follows from it by the Young–Dupré equation.", "method": "r²SCAN+rVV10 with PAW at 450 eV, in the DFT code. The learned potential PET-MAD searched for the face's reconstruction and the film's placing, and DFT relaxed the lowest that it found, with the ceramic's lower half held and the film's outer layers rigid. There is no dipole correction. The ceramic's surface energy is that of the lowest reconstruction that PET-MAD found in short searches of the face's smallest cell and of larger ones, by r²SCAN+rVV10, with its own PAW datasets and a smooth cutoff centred on 390 eV. It was relaxed on the slab's top, and the underside's share was taken off, so that the value is for a slab with it on both faces. A longer search might lower it. Each material's crystal, the ceramic's surface energy, the metal's and an insulator's band edges were calculated once beforehand, and aren't among this design's timed runs. The crystals and edges are from the DFT code, and a surface energy whose method isn't given above is from the DFT code.", "check_against_measurements": {"summary": "The work of adhesion was compared with published wetting, mostly read at second hand (Samsonov 1980, Xiao 1996, Nicholas 1998, Frage 2002, and others). Nearly all is of liquid drops, whose works were divided by 0.78, the median ratio of the liquids' measured tensions to the calculated surface energies. Only six pairs on these crystals were scored, too few for a verdict. Changes between Ag, Cu, Co and Ni on TiN were 0.89 J/m² off, against 1.68 for predicting none. The one change of substrate was 2.7 J/m² off, against a single doubtful angle for Co on ZrN, so the least change is supported only for a change of metal. On TiN and TiC, Ag, Cu, Co and Sn came out 0.5 to 1.2 J/m² too high. Pairs that reacted in the laboratory or were disputed were left out, though some are allowed here, such as Co on TiC. The angle was not scored, and the height is unchecked. Those six are all on the rock salt structure. Two that were found later, Cu on Mo₂C and Ag on Ti₂SnC, were missed by 0.1 and 0.2 J/m². The second was calculated to wet fully, so its value is just twice silver's surface energy. The other structures are unchecked, as are films of Sb, Bi and compounds.", "properties": {"work of adhesion": {"bar": "missed, with an error in a change of 1.30 J/m² where at most 0.45 was allowed, on 4 independent changes where 8 were needed", "least_change_taken_as_resolved": "1.5 J/m²"}}}, "caution": "Some of these results are doubtful; see the notes after them.", "work_of_adhesion_J_per_m2": null, "work_to_part_J_per_m2": null, "work_to_part_before_sides_relax_J_per_m2": null, "work_to_part_by_PET_MAD_J_per_m2": null, "given_back_as_sides_relax_J_per_m2": null, "contact_angle_degrees": null, "metal_surface_energy_J_per_m2": 0.52, "ceramic_surface_energy_mean_of_both_faces_J_per_m2": 3.9, "first_layer_above_highest_ceramic_atom_angstrom": 2.1, "first_layer_to_nearest_ceramic_atom": {"In–C": {"least_angstrom": 2.27, "mean_angstrom": 2.89, "film_atoms": 11, "film_atoms_near_the_least": 7, "near_means_within_angstrom": 0.35}, "In–Hf": {"least_angstrom": 3.1, "mean_angstrom": 3.18, "film_atoms": 11, "film_atoms_near_the_least": 10, "near_means_within_angstrom": 0.35}}, "in_the_top_angstrom_of_a_cell_of_the_bare_face": "1 C and 1 Hf, for the reconstruction under the film", "area_angstrom2": 106.1, "film_principal_strains": [0.0156, -0.0], "angle_as_laid_between_film_shortest_in_plane_bond_and_face_shortest_repeat_degrees": 23.0, "k_mesh": [5, 2, 1], "structure_relaxed_by_PET_MAD": {"cell_angstrom": [[3.274, 4.63, 0.0], [-16.37, 9.26, 0.0], [0.0, 0.0, 27.916]], "elements": ["C", "C", "C", "C", "C", "C", "C", "Hf", "Hf", "Hf", "Hf", "Hf", "Hf", "Hf", "C", "C", "C", "C", "C", "C", "C", "Hf", "Hf", "Hf", "Hf", "Hf", "Hf", "Hf", "C", "C", "C", "C", "C", "C", "C", "Hf", "Hf", "Hf", "Hf", "Hf", "Hf", "Hf", "C", "C", "C", "C", "C", "C", "C", "Hf", "Hf", "Hf", "Hf", "Hf", "Hf", "Hf", "C", "C", "C", "C", "C", "C", "C", "Hf", "Hf", "Hf", "Hf", "Hf", "Hf", "Hf", "In", "In", "In", "In", "In", "In", "In", "In", "In", "In", "In", "In", "In", "In", "In", "In", "In", "In", "In", "In", "In", "In", "In", "In", "In", "In", "In", "In", "In", "In", "In", "In", "In", "In", "In", "In", "In", "In", "In", "In", "In", "In", "In", "In"], "positions_angstrom": [[-13.096, 11.575, 5.5], [-9.822, 11.575, 5.5], [-6.548, 6.945, 5.5], [-9.822, 6.945, 5.5], [-3.274, 6.945, 5.5], [0.0, 2.315, 5.5], [-3.274, 2.315, 5.5], [-13.097, 9.261, 5.58], [-9.822, 9.261, 5.58], [-6.548, 4.631, 5.58], [-6.548, 9.261, 5.58], [-3.274, 4.631, 5.58], [-0.0, 0.001, 5.58], [-0.0, 4.631, 5.58], [-11.46, 9.261, 7.022], [-8.186, 9.261, 7.022], [-4.912, 4.631, 7.022], [-8.186, 4.631, 7.022], [-1.638, 4.631, 7.022], [-14.734, 9.261, 7.022], [1.637, 4.631, 7.022], [-11.459, 11.576, 7.056], [-11.459, 6.946, 7.056], [-4.911, 6.946, 7.056], [-8.185, 6.946, 7.056], [-1.637, 6.946, 7.056], [1.637, 2.316, 7.056], [-1.637, 2.316, 7.056], [-13.096, 11.576, 8.716], [-9.822, 11.576, 8.716], [-6.548, 6.945, 8.716], [-9.822, 6.945, 8.716], [-3.274, 6.945, 8.716], [0.0, 2.315, 8.716], [-3.274, 2.315, 8.716], [-13.096, 9.26, 8.716], [-9.822, 9.26, 8.716], [-6.548, 4.63, 8.716], [-6.548, 9.26, 8.716], [-3.274, 4.63, 8.716], [0.0, 0.0, 8.716], [0.0, 4.63, 8.716], [-11.445, 9.26, 10.416], [-8.19, 9.258, 10.419], [-4.92, 4.627, 10.4], [-8.196, 4.628, 10.411], [-1.629, 4.633, 10.411], [-14.733, 9.265, 10.405], [1.635, 4.631, 10.398], [-11.455, 11.58, 10.342], [-11.456, 6.948, 10.345], [-4.919, 6.938, 10.351], [-8.187, 6.938, 10.353], [-1.641, 6.945, 10.407], [1.635, 2.322, 10.339], [-1.634, 2.319, 10.346], [-13.096, 11.578, 11.917], [-9.826, 11.566, 11.945], [-6.547, 6.94, 11.955], [-9.817, 6.95, 11.949], [-3.267, 6.938, 11.938], [-0.01, 2.333, 11.949], [-3.278, 2.313, 11.931], [-13.095, 9.288, 11.898], [-9.806, 9.269, 11.909], [-6.544, 4.606, 11.897], [-6.555, 9.242, 11.914], [-3.293, 4.633, 11.89], [-0.012, 0.003, 11.887], [-0.008, 4.656, 11.888], [-4.82, 7.091, 13.59], [-7.959, 9.214, 14.95], [-11.458, 11.723, 13.59], [-13.588, 13.856, 14.908], [-14.847, 16.277, 13.587], [-18.002, 18.078, 14.563], [-4.894, 11.28, 13.597], [-8.172, 11.732, 13.558], [-12.744, 9.48, 15.017], [-14.776, 11.506, 13.574], [-18.082, 14.88, 14.317], [-5.891, 7.366, 16.406], [-9.804, 9.036, 17.19], [-11.924, 11.724, 17.014], [-15.13, 13.521, 17.283], [-17.191, 15.983, 17.006], [-3.312, 8.904, 17.129], [-5.725, 10.66, 16.592], [-8.826, 11.86, 16.816], [-11.626, 14.925, 17.078], [-17.622, 12.093, 16.54], [-19.866, 14.581, 17.09], [-5.855, 5.948, 19.717], [-8.534, 8.053, 19.717], [-11.213, 10.158, 19.717], [-13.892, 12.262, 19.717], [-16.57, 14.367, 19.717], [-19.249, 16.471, 19.717], [-5.558, 9.316, 19.717], [-8.236, 11.42, 19.717], [-10.915, 13.525, 19.717], [-13.594, 15.63, 19.717], [-16.273, 17.734, 19.717], [-4.841, 7.669, 22.416], [-7.52, 9.773, 22.416], [-10.199, 11.878, 22.416], [-12.877, 13.983, 22.416], [-15.556, 16.087, 22.416], [-18.235, 18.192, 22.416], [-4.543, 11.036, 22.416], [-10.496, 8.511, 22.416], [-13.175, 10.615, 22.416], [-15.854, 12.72, 22.416], [-18.533, 14.825, 22.416]]}, "structure_relaxed_by_DFT": {"cell_angstrom": [[3.274, 4.63, 0.0], [-16.37, 9.26, 0.0], [0.0, 0.0, 27.916]], "elements": ["C", "C", "C", "C", "C", "C", "C", "Hf", "Hf", "Hf", "Hf", "Hf", "Hf", "Hf", "C", "C", "C", "C", "C", "C", "C", "Hf", "Hf", "Hf", "Hf", "Hf", "Hf", "Hf", "C", "C", "C", "C", "C", "C", "C", "Hf", "Hf", "Hf", "Hf", "Hf", "Hf", "Hf", "C", "C", "C", "C", "C", "C", "C", "Hf", "Hf", "Hf", "Hf", "Hf", "Hf", "Hf", "C", "C", "C", "C", "C", "C", "C", "Hf", "Hf", "Hf", "Hf", "Hf", "Hf", "Hf", "In", "In", "In", "In", "In", "In", "In", "In", "In", "In", "In", "In", "In", "In", "In", "In", "In", "In", "In", "In", "In", "In", "In", "In", "In", "In", "In", "In", "In", "In", "In", "In", "In", "In", "In", "In", "In", "In", "In", "In", "In", "In", "In", "In"], "positions_angstrom": [[-13.096, 11.575, 5.5], [-9.822, 11.575, 5.5], [-6.548, 6.945, 5.5], [-9.822, 6.945, 5.5], [-3.274, 6.945, 5.5], [0.0, 2.315, 5.5], [-3.274, 2.315, 5.5], [-13.097, 9.261, 5.58], [-9.822, 9.261, 5.58], [-6.548, 4.631, 5.58], [-6.548, 9.261, 5.58], [-3.274, 4.631, 5.58], [-0.0, 0.001, 5.58], [-0.0, 4.631, 5.58], [-11.46, 9.261, 7.022], [-8.186, 9.261, 7.022], [-4.912, 4.631, 7.022], [-8.186, 4.631, 7.022], [-1.638, 4.631, 7.022], [-14.734, 9.261, 7.022], [1.637, 4.631, 7.022], [-11.459, 11.576, 7.056], [-11.459, 6.946, 7.056], [-4.911, 6.946, 7.056], [-8.185, 6.946, 7.056], [-1.637, 6.946, 7.056], [1.637, 2.316, 7.056], [-1.637, 2.316, 7.056], [-13.096, 11.576, 8.716], [-9.822, 11.576, 8.716], [-6.548, 6.945, 8.716], [-9.822, 6.945, 8.716], [-3.274, 6.945, 8.716], [0.0, 2.315, 8.716], [-3.274, 2.315, 8.716], [-13.096, 9.26, 8.716], [-9.822, 9.26, 8.716], [-6.548, 4.63, 8.716], [-6.548, 9.26, 8.716], [-3.274, 4.63, 8.716], [0.0, 0.0, 8.716], [0.0, 4.63, 8.716], [-11.45, 9.259, 10.398], [-8.196, 9.26, 10.401], [-4.908, 4.628, 10.402], [-8.192, 4.628, 10.406], [-1.633, 4.633, 10.411], [-14.731, 9.264, 10.394], [1.634, 4.636, 10.389], [-11.457, 11.576, 10.333], [-11.461, 6.947, 10.326], [-4.914, 6.942, 10.346], [-8.187, 6.947, 10.341], [-1.638, 6.952, 10.339], [1.639, 2.32, 10.33], [-1.637, 2.315, 10.334], [-13.098, 11.572, 11.935], [-9.834, 11.56, 11.949], [-6.556, 6.952, 11.969], [-9.82, 6.947, 11.962], [-3.282, 6.934, 11.98], [0.012, 2.334, 11.964], [-3.262, 2.313, 11.981], [-13.087, 9.281, 11.876], [-9.821, 9.263, 11.9], [-6.541, 4.632, 11.893], [-6.563, 9.252, 11.885], [-3.286, 4.635, 11.896], [-0.008, -0.002, 11.874], [0.009, 4.63, 11.884], [-4.914, 7.301, 13.639], [-8.081, 9.168, 15.025], [-11.447, 11.893, 13.577], [-13.802, 13.838, 14.931], [-14.727, 16.443, 13.586], [-18.294, 18.568, 14.797], [-4.914, 11.258, 13.614], [-8.191, 11.647, 13.531], [-12.188, 9.531, 15.025], [-14.736, 11.36, 13.589], [-18.009, 15.896, 13.604], [-6.218, 7.332, 16.654], [-10.106, 8.969, 17.184], [-12.099, 12.125, 16.991], [-15.474, 13.635, 17.253], [-17.435, 15.975, 16.547], [-3.572, 8.788, 17.152], [-5.955, 10.653, 16.659], [-9.124, 11.737, 16.664], [-11.44, 15.178, 16.661], [-17.742, 11.9, 16.535], [-19.782, 14.374, 17.061], [-6.177, 5.951, 19.669], [-8.856, 8.055, 19.669], [-11.534, 10.16, 19.669], [-14.213, 12.265, 19.669], [-16.892, 14.369, 19.669], [-19.571, 16.474, 19.669], [-5.879, 9.318, 19.669], [-8.558, 11.423, 19.669], [-11.237, 13.527, 19.669], [-13.916, 15.632, 19.669], [-16.594, 17.737, 19.669], [-5.163, 7.671, 22.368], [-7.842, 9.776, 22.368], [-10.52, 11.881, 22.368], [-13.199, 13.985, 22.368], [-15.878, 16.09, 22.368], [-18.557, 18.194, 22.368], [-4.865, 11.039, 22.368], [-10.818, 8.513, 22.368], [-13.497, 10.618, 22.368], [-16.176, 12.722, 22.368], [-18.854, 14.827, 22.368]]}, "notes_on_the_results": {"warnings": ["The first layer's atoms have moved sideways against one another by 1.1 Å in rms, so that layer has turned or rearranged under the rest of the film, and the results are for that structure.", "The film wasn't laid on the reconstruction whose surface energy is given, but on a costlier one. On the lower one its height, its structure and any barrier could differ a good deal."], "why_null": "Values of work_of_adhesion_J_per_m2, work_to_part_J_per_m2, work_to_part_before_sides_relax_J_per_m2, work_to_part_by_PET_MAD_J_per_m2, given_back_as_sides_relax_J_per_m2 and contact_angle_degrees that aren't known to be sound are left out."}, "run_times": ["search of a film's placings with PET-MAD (114 atoms): 72 s on 16 vCPUs (Intel Xeon).", "r²SCAN+rVV10 relaxation of a slab, 5 runs (44 to 114 atoms): 86 to 3,264 s each on 16 vCPUs (AMD EPYC, Intel Xeon)."]}